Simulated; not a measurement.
{"formula": "LaFe2Ga2C", "space_group": "P4/mmm", "property": "magnetic ground state among collinear orders", "method": {"name": "r²SCAN", "program": "dft", "known_error": "On metals of V to Ni other than oxides and halides in our tests, it told rightly whether a magnet has a net moment or is an antiferromagnet in 82 of 96, made strong magnets' net moments 14% too large on average, and gave moments to 13 of 22 that have no magnetic order. Its competing phases and elements may have used any of our builds. Put on one zero, their energies agreed within 0.13 meV per atom in nine of ten, but about one magnetic run in fifty ended in another state."}, "notes": ["The moments are spins alone, and a site's is that within a sphere whose radius is about 0.4 of its atom's shortest bond.", "r²SCAN puts the magnetic metals Cr, Fe and Co too low in energy beside many of their compounds, so one that has been made can seem unstable, most of all where that element is among its competing phases.", "Plain r²SCAN's moments in the antiferromagnetic metals that we tested were about right where the measured ones are large, but 1 to 2 μB too high where those are about 2 μB or less. Plain r²SCAN also gives moments, small or large, to many metals that have no magnetic order."], "caution": "Some of these results are doubtful; see the notes after them.", "values": {"magnetic_order": "antiferromagnetic", "kind_of_order_is_decided_in_this_method": true, "net_moment_μB_per_formula_unit": 0.0, "site_moments_μB": {"Fe": [2.11, -2.11], "Ga": [0.07, -0.07], "C": [0.13, -0.13]}, "list_of_orders": [{"order": "the ground state's order (spins opposed in none of the Fe–Fe pairs at 2.84 Å, none of the other Fe–Fe pairs at 4.02 Å, all of the Fe–Fe pairs at 5.65 Å and none at 5.68 Å)", "energy_meV_per_magnetic_atom": -39}, {"order": "spins opposed in half of the Fe–Fe pairs at 2.84 Å, all of the other Fe–Fe pairs at 4.02 Å, none of the Fe–Fe pairs at 5.65 Å and none at 5.68 Å", "energy_meV_per_magnetic_atom": -24}, {"order": "spins opposed in half of the Fe–Fe pairs at 2.84 Å, all of the other Fe–Fe pairs at 4.02 Å, all of the Fe–Fe pairs at 5.65 Å and none at 5.68 Å", "energy_meV_per_magnetic_atom": -17.2}, {"order": "parallel spins", "energy_meV_per_magnetic_atom": 0}, {"order": "spins opposed in all of the Fe–Fe pairs at 2.84 Å, none of the other Fe–Fe pairs at 4.02 Å, none of the Fe–Fe pairs at 5.65 Å and none at 5.68 Å", "energy_meV_per_magnetic_atom": 30}]}, "structure": {"cell": {"a": 4.028, "c": 5.648}, "sites": [["La", "1a", 0, 0, 0], ["Fe", "2e", 0, 0.5, 0.5], ["Ga", "2h", 0.5, 0.5, 0.2384], ["C", "1b", 0, 0, 0.5]], "relaxed_in": "r²SCAN", "starting_structure": "a calculated one from the Alexandria database"}, "ground_state": {"method": "r²SCAN", "program": "dft", "energy_above_hull_meV_per_atom": 174}, "notes_on_the_results": {"notes": ["By their coarse meshes of k-points, the list's energies can be several meV off.", "Spins are parallel out to 4.03 Å, and opposed in all of the Fe–Fe pairs at 5.65 Å and in none at 5.70 Å. The spins form alternating (001) layers, 5.6 Å apart.", "This is the lowest state found from 14 collinear starts. The list's distances and energies, per Fe, are from rougher runs with fewer k-points, on the structure relaxed from parallel spins. With the two compared states relaxed and with the full k-points, this state lies 42 meV per Fe below parallel spins. The list leaves out further states, from +12.4 up."]}}